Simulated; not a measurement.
{"formula": "Rb2Au2TiS4", "space_group": "P4_2/mcm", "property": "Mössbauer parameters", "of": {"nucleus": "197Au"}, "method": {"name": "r²SCAN+rVV10", "program": "dft", "known_error": "Those of linear gold(I) were 11 to 38% too small, and those of square-planar gold(III) up to 1.9 mm/s off, most of all where the measured one is near zero."}, "notes": ["Spin–orbit coupling is left out, which can move the gradients at and beside Au. In our tests it moved some heavy elements' by next to nothing, and Bi's in Bi₂Se₃ by over half.", "The remaining notes are on the crystal's structure and ground state.", "The gap in r²SCAN+rVV10 is typically 20 to 30% too narrow, by our tests."], "structure": {"cell": {"a": 5.861, "c": 13.062}, "sites": [["Rb", "4i", 0.2694, 0.2694, 0], ["Au", "4e", 0, 0.5, 0.25], ["Ti", "2b", 0, 0, 0.25], ["S", "8o", 0.2211, 0.2211, 0.3569]], "relaxed_in": "r²SCAN+rVV10", "starting_structure": "a calculated one from the Open Quantum Materials Database"}, "values": {"sites": {"Au": {"isomer_shift_mm_per_s": null, "quadrupole_splitting_mm_per_s": -1.18, "Vzz_1e21_V_per_m2": -11.0, "asymmetry": 0.25, "Vzz_axis": "at right angles to c"}}}, "ground_state": {"method": "r²SCAN+rVV10", "program": "dft", "energy_above_hull_meV_per_atom": 44, "magnetic_order": "none"}, "notes_on_the_results": {"notes": ["The parameters are for atoms at rest. Velocities are for the γ ray of 77.3 keV. The splitting has the sign of eQVzz, for the ground level's tabulated quadrupole moment Q of +547 mb (Stone, IAEA, INDC(NDS)-0833, 2021).", "At Au the isomer shift comes out as −1.44 mm/s.", "By Löwdin's projections in the DFT code, Au's d orbitals hold 9.71 electrons, and dxy + dx²−y² − (dxz + dyz)/2 − dz² is +0.04, with z along the axis of Vzz. These counts move charge from anions to cations, so they compare only between sites with like neighbours, and to about 0.03 electron. A positive imbalance makes Vzz more positive, but uneven p orbitals, which aren't counted, often outweigh it.", "The isomer shift is against a source in Pt, from the density at the nucleus by a straight line that is fitted to the measured shifts of 12 sites. It misses those by nearly a fifth of their range, so the shift isn't given as a value."]}, "run_times": {"this_property": ["r²SCAN+rVV10 single point with electric field gradients (18 atoms, 100 k-points): 18 s on 4 vCPUs (Intel Xeon).", "r²SCAN+rVV10 single point (18 atoms, 100 k-points): 39 s on 4 vCPUs (Intel Xeon).", "Together these used 3.8 vCPU-minutes."]}}